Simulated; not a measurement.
{"formula": "AgI", "space_group": "F-43m", "property": "lattice thermal conductivity", "of": {"temperature_K": 300}, "method": {"name": "the phonons' Boltzmann equation with three-phonon, four-phonon and isotope scattering, and wave-like tunnelling between branches, on forces from r²SCAN+rVV10", "program": "The DFT code, phono3py 4.13 and FourPhonon 1.3, with our own scripts for the force constants", "known_error": "In our tests near 300 K, some in PBEsol, crystals that were too anharmonic for this method or had imaginary modes came out at 0.3 to 4 times the measured value."}, "notes": ["Wavevectors q are in the reciprocal axes of the conventional cell.", "The values leave out spin–orbit coupling.", "The remaining notes are on the crystal's structure and ground state.", "A real form can lie above another if it is made at high pressure or temperature. DFT can also misrank two forms, as r²SCAN puts rutile above anatase, and hcp Co above bcc.", "r²SCAN+rVV10 puts Cu's and Ag's filled d levels too high, so such a compound's gap is typically 1 to 2 eV too narrow, and can close.", "With spin–orbit coupling a gap in r²SCAN+rVV10 is usually too narrow, so it needn't be nearer the real one than the gap without."], "caution": "Some of these results are doubtful; see the notes after them.", "values": {"conductivity_W_per_m_K": null}, "structure": {"cell": {"a": 6.518}, "sites": [["Ag", "4a", 0, 0, 0], ["I", "4c", 0.25, 0.25, 0.25]], "relaxed_in": "r²SCAN+rVV10", "starting_structure": "a measured one from the Crystallography Open Database"}, "ground_state": {"method": "r²SCAN+rVV10", "program": "dft", "energy_above_hull_meV_per_atom": 22, "magnetic_order": "none"}, "notes_on_the_results": {"notes": ["The conductivity isn't settled, since in displacements as large as thermal motion's at 300 K the cubic forces are 38.9% of the harmonic ones, and we trust force constants of the lattice at rest only up to 30%. The fitted force constants give no imaginary phonon.", "Its phonons' widths are on average 28.9% of their frequencies, counting none as over 100%, where we trust this perturbation theory only up to 8%. Without four-phonon scattering, whose calculated rates are unsure once they are so high, the mean width would be 6.9%. The solution itself came to 0.34 W/(m K), as a mean over directions. That and the figures below may be far off, and count as no values. In our tests, crystals that were too anharmonic mostly came out at 0.4 to 0.9 times their measured conductivities, but CuI at 4 times. The force constants were fitted to the forces in 76 randomly displaced supercells, with Born charges found by perturbation theory with r²SCAN.", "The heat capacity is 1.18 MJ/(m³ K). In displacements as large as classical thermal motion's, the cubic forces are 39% of the harmonic ones. The strongest bonds set that figure, which says little of a loosely held atom. Over all the modes, most of which carry little heat, the phonons' widths are on average 28.9% of their frequencies, and would be 6.9% without four-phonon scattering. Four-phonon collisions make 71% of the scattering of those that carry the heat.", "Half of the heat is carried by phonons below 18 cm⁻¹, and nine tenths below 70, in a spectrum that reaches 125 and whose widest gap runs from 90 to 104. Half is carried by free paths of over 2.8 nm, in modes that hold 1.6% of the heat capacity. Half is carried by phonons that are faster than 1.2 km/s, and half by those that live longer than 2.8 ps. These medians follow whichever modes still carry the heat, so more scattering can raise them.", "By frequency, in steps of 10 cm⁻¹ from zero, the shares of the heat are 18, 35, 15, 2, 3, 8, 8 and 8%, with 3% above 80. By branch, counted from the lowest at each wavevector, they are 17, 27, 55, 1, 1 and 0%.", "These are the 8 modes with the largest shares of the heat on this mesh of 9,261 wavevectors, each with its number of equivalent wavevectors, its frequency, speed and lifetime, and their joint share: branch 3 at q = (1/21, 1/21, 1/21), ×8, 12 cm⁻¹, 2.8 km/s, 21 ps, 7.9%; branch 3 at q = (1/7, 1/21, 1/21), ×24, 21 cm⁻¹, 2.5 km/s, 7.4 ps, 4.8%; branch 3 at q = (2/21, 0, 0), ×6, 12 cm⁻¹, 2.5 km/s, 21 ps, 4.2%; branch 3 at q = (2/21, 2/21, 0), ×12, 18 cm⁻¹, 2.5 km/s, 10 ps, 3.5%; branch 1 at q = (1/21, 1/21, 1/21), ×8, 3 cm⁻¹, 0.71 km/s, 91 ps, 2.1%; branch 2 at q = (1/21, 1/21, 1/21), ×8, 3 cm⁻¹, 0.71 km/s, 91 ps, 2.1%; branch 2 at q = (1/7, 1/7, 1/21), ×24, 11 cm⁻¹, 1.4 km/s, 11 ps, 2.0%; branch 2 at q = (1/7, 1/21, 1/21), ×24, 8 cm⁻¹, 0.93 km/s, 22 ps, 1.9%. The modes nearest Γ also stand for the longer waves that the mesh misses, so their shares, and those of the lowest frequencies, depend on the mesh. The four-phonon rates are sampled at random, so the lifetime and share of a mode that is scattered mostly that way can be far off.", "It would be the same with one isotope of each element, and the same by relaxation times, which treat every collision as resisting the flow. Tunnelling between modes gives 42% of it, or 0.14 W/(m K), which is left out of the shares of the heat above. Our own correction for the longest sound waves, which phono3py's mesh samples poorly, gives 6% of the conductivity. In grains of 100 nm, whose walls scatter every phonon, it is 0.31 W/(m K), or 91% as much. That includes 0.14 W/(m K) of tunnelling, which was calculated again with the walls' scattering added to the modes' widths. Of the heat in those grains, tunnelling aside, half is carried below 21 cm⁻¹ and nine tenths below 71, and the lowest three branches carry 98%. Tunnelling isn't calculated again for the mean value with one isotope of each element, but is held at 0.14 W/(m K). No value is given without four-phonon scattering, since it came out over three times as high or unphysical, as can happen where a mode has almost no three-phonon decay on the mesh.", "By the fitted force constants, the lowest optical mode at Γ is 104 cm⁻¹, with 54% of its kinetic energy on Ag and 46% on I; and the lowest mode of the waves that double the cell, at L, is 13 cm⁻¹, moving the atoms mostly across the wavevector, with 55% of its kinetic energy on Ag and 45% on I. Under 40 cm⁻¹ the fit can be off by tens of cm⁻¹, and can hide a weak instability. A mode can be low because its atoms are heavy, so these shares needn't show which atom is held most loosely.", "At 300 K its phonons are strongly damped. Heat then also shifts their frequencies, which is left out, and can change the value by a third or more.", "A separate calculation of its harmonic spectrum, by frozen waves, found no imaginary mode at its own wavevectors.", "The remaining notes are on the crystal's structure and ground state.", "The crystal lies 22 meV per atom above another structure of this formula, one from the Materials Project in space group P6_3mc."]}, "run_times": {"this_property": ["Drawing of randomly displaced supercells: 1 s on 4 vCPUs (AMD EPYC).", "r²SCAN+rVV10 single point, 30 runs: from 7 s (26 atoms, 8 k-points) to 25 s (30 atoms, 20 k-points) on 16 vCPUs, summing to 6.7 min.", "r²SCAN+rVV10 single point, 50 runs: from 9 s (16 atoms, 12 k-points) to 32 s (28 atoms, 6 k-points) on 4 vCPUs (AMD EPYC), summing to 17 min.", "r²SCAN DFPT permittivity and Born charges with their ground state (2 atoms, 6×6×6 k-mesh, 8×8×8 k-mesh for the density and further k-points of its own for the field's response): 17 s on 4 vCPUs (AMD EPYC).", "phono3py and FourPhonon, phonon Boltzmann transport with three-phonon scattering and randomly sampled four-phonon processes, after a fit of force constants to given forces (2 atoms, 9,261 three-phonon q-points): 98 s on 16 vCPUs (AMD EPYC).", "Together these used 3.4 vCPU-hours."]}}